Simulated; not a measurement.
{"formula": "RbInVBr6", "space_group": "P-31c", "property": "Bader charges", "method": {"name": "r²SCAN+U+rVV10 (U = 1 eV on V), with Bader's analysis of the density", "program": "our DFT code", "known_error": "In our tests on over 100 crystals, our DFT code's and VASP's mean charges of an element differed by 0.01 e in the median, and by about 0.3 e at most, in perchlorates, where our DFT code's match a calculation with all the electrons."}, "notes": ["A Bader charge is not an oxidation state: in a salt it's usually smaller, and in an alloy it also counts how the atoms share the space.", "Our own script averages the atoms' charges, and gives any maximum of the density on a bond between two like atoms of a non-metal or metalloid to those atoms.", "The remaining notes are on the crystal's structure and ground state.", "In our tests on five chlorides and bromides, the gap in r²SCAN with a U was up to 1.5 eV too narrow.", "r²SCAN+U+rVV10 can choose the wrong magnetic order, or give one to a crystal that really has none."], "structure": {"cell": {"a": 6.859, "c": 15.122}, "sites": [["Rb", "2b", 0, 0, 0], ["In", "2c", "1/3", "2/3", 0.25], ["V", "2d", "2/3", "1/3", 0.25], ["Br", "12i", 0.0055, 0.3676, 0.6491]], "relaxed_in": "r²SCAN+U+rVV10 (U = 1 eV on V)", "starting_structure": "a calculated one from the Alexandria database"}, "values": {"mean_charges_e": {"Rb": 0.87, "In": 1.53, "V": 1.37, "Br": -0.63}, "mean_basin_volumes_Å3": {"Rb": 29.3, "In": 15.3, "V": 12.2, "Br": 38.3}}, "ground_state": {"method": "r²SCAN+U+rVV10", "program": "our DFT code", "energy_above_hull_meV_per_atom": 25, "magnetic_order": "antiferromagnetic"}, "notes_on_the_results": {"notes": ["The basins leave out 7% of the cell, where the density is under 0.001 electrons per bohr³."]}, "run_times": {"this_property": ["Our DFT code, r²SCAN+U+rVV10 single point with Bader charges (36 atoms, 54 k-points, spin-polarised): 2.2 min on 16 vCPUs (Intel Xeon)."]}}